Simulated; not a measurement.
{"formula": "YBO2Se", "space_group": "Cmc2_1", "property": "point defect", "of": {"defect": "interstitial H"}, "method": {"name": "HSE06 supercell at one k-point, with the atoms held where r²SCAN left them after a search in PBEsol, and corrected for its size", "program": "VASP 6.6.1, with our DFT code for the band gap and the permittivities, and pydefect 0.10.1 for the correction", "known_error": "Hydrogen's levels were 0.09 eV from measured ones on average in eight semiconductors, though in wide gaps it came out deep where a shallow state is also seen."}, "notes": ["Charges from +1 to −1 were calculated, in a supercell of 50 atoms whose images lie 9.7 Å apart. There, at one mean-value k-point, away from Γ, VASP relaxed twelve defect structures with PBEsol, and then, with r²SCAN, the best at each charge that the defect held. A relaxation stops, often at its first step in the second functional, once it is predicted to gain under 4 meV more in the first or 8 meV in the second, and that gain is counted. One that runs out of steps may have up to 50 meV left. The size correction (after Kumagai and Oba) uses a static permittivity of 6.2 to 11.4 by axis.", "Only its likeliest places were calculated, so a lower one may have been missed. Only the nearest neighbours are listed, so longer bonds may be left out.", "The remaining notes are on the crystal's structure and ground state.", "The gap in r²SCAN is typically 20 to 30% too narrow, by our tests."], "caution": "Some of these results are doubtful; see the notes after them.", "structure": {"cell": {"a": 5.635, "b": 16.49, "c": 4.18}, "sites": [["Y", "4a", 0, 0.1805, 0], ["B", "4a", 0, 0.0403, 0.4118], ["O", "4a", 0, 0.0315, 0.0808], ["O", "4a", 0, 0.116, 0.5155], ["Se", "4a", 0, 0.31, 0.5076]], "relaxed_in": "r²SCAN", "starting_structure": "a calculated one from the Open Quantum Materials Database"}, "values": {"host_band_gap_eV": 3.28, "stable_charges": [1, -1], "transition_levels": [{"charges": "+1/-1", "above_valence_band_eV": 1.32, "below_conduction_band_eV": 1.96}]}, "ground_state": {"method": "r²SCAN", "program": "our DFT code", "energy_above_hull_meV_per_atom": 0, "magnetic_order": "none"}, "notes_on_the_results": {"notes": ["VASP then ran HSE06 on three of the defect's structures and on the perfect cell, with the atoms held. Those are the states that were stable in r²SCAN or might become so, and the hybrid hasn't tested any other charge. The valence-band top is the perfect cell's highest level, moved by r²SCAN's step from its k-point to the true top, and the gap of 3.3 eV is HSE06's by our DFT code.", "As the Fermi level rises through the gap, the defect's charge goes from +1 to −1. (+1/−1) lies 1.32 eV above the valence-band top and 1.96 eV below the conduction-band bottom. It takes more than one electron at once (negative U), and there the charge 0 lies 1.20 eV higher by a hydrogen-like estimate.", "Counting from the valence-band top, the study from r²SCAN's energies, in the same gap, has (+1/−1) at 1.21 eV.", "At a charge of +1, it has 1 Se at 1.46 Å. At a charge of −1, it has 1 B at 1.22 Å, and one B atom has moved 0.7 Å towards it.", "HSE06 often makes so wide a gap too narrow, by a few tenths of an eV or, in the widest, by over 2 eV, so levels may lie further from one edge or both than is given, and one just inside the true gap may be missed."]}, "run_times": {"this_property": ["Our DFT code, r²SCAN single point (10 atoms, 48 k-points): 8 s on 4 vCPUs (AMD EPYC).", "Our DFT code, HSE06 single point with band energies (10 atoms, 48 k-points, bands at 2 k-points): 8.1 min on 16 vCPUs (AMD EPYC).", "Our DFT code, r²SCAN single point with band energies (10 atoms, 105 k-points, bands at 4 k-points): 11 s on 4 vCPUs (AMD EPYC).", "Our DFT code, r²SCAN DFPT Γ-point phonons, permittivity and Born charges with their ground state (10 atoms, 48 k-points, further k-points of its own for the field's response): 30 s on 16 vCPUs (AMD EPYC).", "pydefect, finite-size charge corrections, 17 runs: 2 to 4 s each on 4 vCPUs, summing to 46 s.", "Its runs, timed or not, include those on the perfect crystal, and the semilocal search for the defect's structures."]}}